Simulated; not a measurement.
{"formula": "MgNi2IrO6", "space_group": "R3", "property": "magnetic ground state among collinear orders", "method": {"name": "r²SCAN+U (U = 2.4 eV on Ni)", "program": "dft", "known_error": "On oxides and halides with a U in our tests, it told rightly whether a magnet has a net moment or is an antiferromagnet in 158 of 184, missed measured ordered moments by 0.3 μB on average, and gave an order to 10 of 11 that really have none. Its competing phases and elements may have used any of our builds. Put on one zero, their energies agreed within 0.13 meV per atom in nine of ten, but about one magnetic run in fifty ended in another state."}, "notes": ["The moments are spins alone, and a site's is that within a sphere whose radius is about 0.4 of its atom's shortest bond. That holds only a third to three quarters of a 4d or 5d ion's spin.", "A label such as Ni1 counts that element's sites, in the structure's order.", "The values with spin–orbit coupling rest on a further run, with no atom moved and the spins started along c. All the others leave it out.", "The ground state's two gaps alone don't show whether spin–orbit coupling has inverted the bands.", "With spin–orbit coupling a gap in r²SCAN+U is usually too narrow, unless the bands are inverted, so it needn't be nearer the real one than the gap without.", "The magnetic orders were compared without spin–orbit coupling, which is strong on Ir, and can change which is lowest."], "caution": "Some of these results are doubtful; see the notes after them.", "values": {"magnetic_order": "ferrimagnetic", "kind_of_order_is_decided_in_this_method": true, "net_moment_μB_per_formula_unit": 1.0, "magnetisation_T": 0.11, "site_moments_μB": {"Ni1": 1.58, "Ni2": 1.53, "Ir": -1.02, "O1": -0.17, "O2": -0.04}, "with_spin_orbit": {"sizes_of_spin_moments_μB": {"Ni": 1.55, "Ir": 0.95, "O": {"from": 0.04, "to": 0.16}}, "net_spin_moment_μB_per_formula_unit": 1.15}, "without_it_on_the_same_k_points": {"sizes_of_spin_moments_μB": {"Ni": 1.56, "Ir": 1.02, "O": {"from": 0.04, "to": 0.17}}, "net_spin_moment_μB_per_formula_unit": 1.0}, "list_of_orders": [{"order": "the ground state's order (spins opposed in all of the Ir–Ni2 pairs at 2.75 Å, all of the Ir–Ni1 pairs at 2.97 Å and none of the Ni1–Ni2 pairs at 3.77 Å)", "energy_meV_per_magnetic_atom": -140}, {"order": "spins opposed in none of the Ir–Ni2 pairs at 2.75 Å, all of the Ir–Ni1 pairs at 2.97 Å and all of the Ni1–Ni2 pairs at 3.77 Å", "energy_meV_per_magnetic_atom": -124}, {"order": "spins opposed in all of the Ir–Ni2 pairs at 2.75 Å, 2/3 of the Ir–Ni1 pairs at 2.97 Å and 1/3 of the Ni1–Ni2 pairs at 3.77 Å", "energy_meV_per_magnetic_atom": -114}, {"order": "parallel spins", "energy_meV_per_magnetic_atom": 0}]}, "structure": {"cell": {"a": 5.07, "c": 13.724}, "sites": [["Mg", "3a", 0, 0, 0], ["Ni", "3a", 0, 0, 0.2034], ["Ni", "3a", 0, 0, 0.7083], ["Ir", "3a", 0, 0, 0.5094], ["O", "9b", 0.0074, 0.3596, 0.7725], ["O", "9b", 0.0379, 0.6679, 0.2681]], "relaxed_in": "r²SCAN+U (U = 2.4 eV on Ni)", "starting_structure": "a calculated one from the Alexandria database"}, "ground_state": {"method": "r²SCAN+U", "program": "dft", "energy_above_hull_meV_per_atom": 37}, "notes_on_the_results": {"notes": ["By their coarse meshes of k-points, the list's energies can be several meV off.", "Spins are opposed in all of the Ir–Ni2 pairs at 2.73 Å and in all of the Ir–Ni1 pairs at 2.95 Å.", "This is the lowest state found from 17 collinear starts. The list's distances and energies, per Ni or Ir atom, are from rougher runs with fewer k-points, on the structure relaxed from parallel spins. With the two compared states relaxed and with the full k-points, this state lies 155 meV per Ni or Ir atom below parallel spins. The list leaves out further states, from −113 up.", "The electrons with a U may settle in several states, and this is the lowest that a search found in this cell.", "The crystal has moments on Ir, which has no U, and in our tests on such compounds the gap in r²SCAN+U was typically a third of HSE06's."]}}